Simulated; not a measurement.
{"material": "amorphous Ti₀.₇La₀.₃O₁.₅₉N₀.₁₈ on Si", "family": "amorphous insulators on silicon, germanium and other cubic channels", "design": {"channel": "Si", "host": "Ti", "guest": "La", "share": 0.3, "nitrogen": 0.1}, "what": "one cell of amorphous Ti₀.₇La₀.₃O₁.₅₉N₀.₁₈", "formula": "La11Ti26N7O58", "method": "Quenched from the melt with the learned potential PET-MAD, which also gave the vibrations, and relaxed with its cell in r²SCAN (our DFT code). The gap with vibrations is from one snapshot, so its difference from the gap at rest is noisy. A gap is at Γ. It passes over one filled level for every 20 anions, and up to as many empty ones that are spread over fewer than ten atoms. Our DFT code is version 0.2.0, and VASP is version 6.6.1, in our patched build r10. PET-MAD gives forces in two ways, as the gradient of its energy and by a quicker direct prediction, which needn't agree with it. This cell was quenched with the gradient, and the glasses in the method's own check against measurements with the direct forces. The optical permittivity is from r²SCAN in VASP.", "check_against_measurements": {"summary": "This method failed its check, against internal photoemission from one group on 12 channels and photoemission from seven groups on silicon. Between channels, a change in the insulator's conduction edge over the channel's valence edge was 0.68 eV off (root mean square), where 0.5 was allowed and predicting no change gives 0.70. A change of insulator was 0.69 eV off for electrons, against 0.64, and 0.87 for holes, against 0.92. Without silica, both were about twice as far off as predicting no change. Against internal photoemission, the conduction edges of insulators other than silica lay 0.5 eV too low on silicon, on average, and 0.5 eV too high on germanium. Barriers for holes were 0.7 eV too high on average, and Al₂O₃'s and HfO₂'s on silicon 0.9 to 2.3 eV too high. Nine of the alloy channels weren't compared, SiGe among them. The channel's gap, which the barrier for electrons subtracts, is unchecked, as are the density, the permittivity and the bonds.", "properties": {}}, "caveats": ["By our own rule, a cell is partly crystallised if its cations' strongest Bragg peak is over half a perfect crystal's. Glassy ones have 0.15 to 0.4 of it, and some lie between.", "The hybrid's gaps of these glasses can miss those of real films by about 2 eV either way. Silica's is 9.9 eV against a measured 8.9 (Afanas'ev and Stesmans, 2000)."], "quench_ps": 14.1, "partly_crystallised": false, "density_g_cm3": 4.308, "optical_permittivity_zz": 4.661, "gap_ev": {"r2scan": 3.011, "hse06": 4.053, "dielectric_dependent_pbe0": 4.505, "dielectric_dependent_pbe0_with_vibrations": 4.631}, "cations": {"La": {"anions_around": 7.818, "median_bond_angstrom": 2.524}, "Ti": {"anions_around": 5.0, "median_bond_angstrom": 1.932}}, "largest_force_left_ev_angstrom": 0.038, "structure_from_learned_potential": {"lattice_angstrom": [[11.325, 0.0, 0.0], [0.0, 11.325, 0.0], [0.0, 0.0, 11.325]], "sites_fractional": [["O", 0.9333, 0.2429, 0.6811], ["O", 0.8281, 0.5856, 0.3204], ["Ti", 0.1824, 0.4998, 0.1621], ["N", 0.1539, 0.3678, 0.0745], ["Ti", 0.3342, 0.6526, 0.9984], ["O", 0.308, 0.0478, 0.8775], ["N", 0.6898, 0.6805, 0.5022], ["O", 0.3481, 0.51, 0.9213], ["O", 0.3414, 0.5605, 0.1434], ["Ti", 0.6654, 0.5214, 0.5499], ["La", 0.9251, 0.4324, 0.4274], ["La", 0.3466, 0.8721, 0.7557], ["O", 0.2651, 0.3093, 0.8439], ["O", 0.3923, 0.0237, 0.6023], ["La", 0.4403, 0.2073, 0.9022], ["O", 0.5459, 0.3797, 0.8462], ["O", 0.9851, 0.5076, 0.6459], ["La", 0.4672, 0.4721, 0.2799], ["Ti", 0.5936, 0.809, 0.5607], ["O", 0.1178, 0.072, 0.0486], ["O", 0.1524, 0.5749, 0.4967], ["O", 0.8526, 0.966, 0.3936], ["Ti", 0.9355, 0.6819, 0.2333], ["O", 0.5546, 0.2871, 0.2459], ["Ti", 0.3184, 0.1823, 0.5761], ["O", 0.1835, 0.1562, 0.6393], ["Ti", 0.3004, 0.6824, 0.492], ["Ti", 0.6161, 0.7473, 0.8765], ["O", 0.5711, 0.6489, 0.2475], ["O", 0.1116, 0.9488, 0.4375], ["O", 0.5455, 0.0326, 0.8045], ["O", 0.4911, 0.974, 0.1867], ["N", 0.6788, 0.6053, 0.8865], ["O", 0.2665, 0.41, 0.2955], ["Ti", 0.9788, 0.8824, 0.478], ["La", 0.1953, 0.2044, 0.2466], ["O", 0.9235, 0.9926, 0.6128], ["La", 0.117, 0.1356, 0.8281], ["Ti", 0.9191, 0.3929, 0.7459], ["Ti", 0.5372, 0.1378, 0.1646], ["Ti", 0.1482, 0.8533, 0.2939], ["O", 0.0323, 0.3827, 0.8639], ["Ti", 0.2193, 0.4322, 0.4537], ["N", 0.8299, 0.9789, 0.1102], ["O", 0.811, 0.2328, 0.4592], ["Ti", 0.5349, 0.8065, 0.1774], ["Ti", 0.6697, 0.4701, 0.8047], ["Ti", 0.0941, 0.6316, 0.6776], ["Ti", 0.1868, 0.4337, 0.9174], ["O", 0.3942, 0.7726, 0.1205], ["O", 0.3836, 0.1705, 0.1152], ["O", 0.127, 0.8204, 0.1341], ["O", 0.6256, 0.8005, 0.0492], ["O", 0.2727, 0.7711, 0.358], ["O", 0.0006, 0.7733, 0.6013], ["O", 0.9068, 0.1883, 0.9792], ["O", 0.2484, 0.7144, 0.643], ["O", 0.1452, 0.937, 0.7343], ["N", 0.005, 0.773, 0.3451], ["O", 0.6739, 0.1068, 0.2817], ["O", 0.6091, 0.1474, 0.0273], ["O", 0.0368, 0.7294, 0.8182], ["Ti", 0.091, 0.7342, 0.9839], ["La", 0.4035, 0.9652, 0.3984], ["O", 0.9526, 0.9862, 0.8542], ["Ti", 0.9649, 0.0904, 0.0916], ["O", 0.5634, 0.5349, 0.6672], ["O", 0.0941, 0.3362, 0.4219], ["Ti", 0.7009, 0.6936, 0.3331], ["O", 0.9317, 0.7175, 0.0571], ["O", 0.2961, 0.3546, 0.5678], ["O", 0.3782, 0.5469, 0.4618], ["O", 0.2394, 0.7925, 0.9336], ["O", 0.757, 0.8534, 0.8937], ["O", 0.1802, 0.5346, 0.7671], ["O", 0.4489, 0.7271, 0.8935], ["O", 0.7164, 0.1314, 0.6762], ["O", 0.7717, 0.4484, 0.647], ["O", 0.604, 0.9707, 0.5387], ["O", 0.3293, 0.1597, 0.414], ["La", 0.7547, 0.0608, 0.8865], ["Ti", 0.7545, 0.9557, 0.2761], ["O", 0.0282, 0.5301, 0.224], ["O", 0.2398, 0.992, 0.2591], ["O", 0.6447, 0.4188, 0.423], ["N", 0.1572, 0.5936, 0.0137], ["Ti", 0.701, 0.2734, 0.3317], ["O", 0.6136, 0.8561, 0.3341], ["Ti", 0.5493, 0.0811, 0.6568], ["La", 0.9254, 0.3738, 0.0621], ["Ti", 0.8483, 0.1384, 0.5889], ["La", 0.3838, 0.4622, 0.723], ["N", 0.7907, 0.7851, 0.2247], ["O", 0.802, 0.3485, 0.2454], ["O", 0.9876, 0.1989, 0.2027], ["O", 0.5854, 0.7995, 0.7163], ["La", 0.296, 0.9568, 0.0633], ["O", 0.4642, 0.2224, 0.6688], ["O", 0.4365, 0.7849, 0.5222], ["Ti", 0.0032, 0.8829, 0.7411], ["Ti", 0.8025, 0.8252, 0.055], ["O", 0.8074, 0.3931, 0.8667]]}, "structure_after_r2scan": {"lattice_angstrom": [[11.572, 0.123, -0.145], [0.123, 11.13, -0.028], [-0.145, -0.028, 11.371]], "sites_fractional": [["O", 0.9316, 0.2437, 0.6822], ["O", 0.839, 0.587, 0.3327], ["Ti", 0.1822, 0.4998, 0.159], ["N", 0.157, 0.3661, 0.0726], ["Ti", 0.3331, 0.6544, 0.9987], ["O", 0.3098, 0.0473, 0.879], ["N", 0.6847, 0.6782, 0.5023], ["O", 0.3464, 0.5113, 0.9188], ["O", 0.3386, 0.5578, 0.1418], ["Ti", 0.663, 0.5179, 0.5521], ["La", 0.9217, 0.4218, 0.4366], ["La", 0.3445, 0.875, 0.7571], ["O", 0.264, 0.3083, 0.8432], ["O", 0.3938, 0.0247, 0.6053], ["La", 0.439, 0.2076, 0.9039], ["O", 0.5504, 0.3777, 0.8489], ["O", 0.9844, 0.5074, 0.6451], ["La", 0.4623, 0.4738, 0.2832], ["Ti", 0.5899, 0.8064, 0.5663], ["O", 0.116, 0.0705, 0.0424], ["O", 0.1521, 0.5787, 0.5], ["O", 0.8523, 0.9638, 0.3899], ["Ti", 0.9372, 0.6777, 0.2347], ["O", 0.5548, 0.2893, 0.2456], ["Ti", 0.3167, 0.1831, 0.579], ["O", 0.186, 0.1547, 0.6396], ["Ti", 0.3014, 0.6843, 0.497], ["Ti", 0.6103, 0.7504, 0.8814], ["O", 0.5783, 0.6421, 0.2438], ["O", 0.106, 0.9583, 0.4293], ["O", 0.5475, 0.0392, 0.8051], ["O", 0.4878, 0.9739, 0.1937], ["N", 0.6719, 0.6048, 0.8916], ["O", 0.2639, 0.4131, 0.2965], ["Ti", 0.9821, 0.884, 0.4703], ["La", 0.1947, 0.2074, 0.247], ["O", 0.9234, 0.9927, 0.6062], ["La", 0.1165, 0.1376, 0.8266], ["Ti", 0.9176, 0.3956, 0.7484], ["Ti", 0.5354, 0.1373, 0.1653], ["Ti", 0.1492, 0.8576, 0.2918], ["O", 0.0331, 0.3823, 0.8647], ["Ti", 0.2166, 0.4341, 0.4537], ["N", 0.835, 0.9758, 0.1094], ["O", 0.8104, 0.2308, 0.4597], ["Ti", 0.5375, 0.8043, 0.1773], ["Ti", 0.6681, 0.4678, 0.8063], ["Ti", 0.095, 0.6294, 0.6709], ["Ti", 0.1865, 0.4339, 0.9137], ["O", 0.3972, 0.7706, 0.1216], ["O", 0.3848, 0.173, 0.1138], ["O", 0.1311, 0.8233, 0.1331], ["O", 0.6239, 0.8079, 0.051], ["O", 0.2711, 0.7741, 0.3622], ["O", 0.0087, 0.7738, 0.5952], ["O", 0.9035, 0.1869, 0.9808], ["O", 0.2548, 0.7095, 0.6487], ["O", 0.1427, 0.9388, 0.7362], ["N", 0.0122, 0.7731, 0.3397], ["O", 0.6771, 0.1052, 0.2774], ["O", 0.6047, 0.1424, 0.0295], ["O", 0.0382, 0.7298, 0.8147], ["Ti", 0.092, 0.7373, 0.9811], ["La", 0.4036, 0.9651, 0.3991], ["O", 0.9473, 0.9876, 0.8459], ["Ti", 0.9677, 0.0872, 0.0898], ["O", 0.5632, 0.5294, 0.6684], ["O", 0.095, 0.3375, 0.4183], ["Ti", 0.7038, 0.6887, 0.3333], ["O", 0.9375, 0.7184, 0.0571], ["O", 0.2882, 0.3577, 0.5736], ["O", 0.3756, 0.5445, 0.4667], ["O", 0.2387, 0.7931, 0.9347], ["O", 0.7517, 0.8535, 0.8971], ["O", 0.178, 0.5313, 0.7654], ["O", 0.4468, 0.7321, 0.896], ["O", 0.7152, 0.1299, 0.6763], ["O", 0.7738, 0.4499, 0.6488], ["O", 0.5975, 0.9688, 0.5379], ["O", 0.329, 0.1624, 0.4177], ["La", 0.7524, 0.0622, 0.8897], ["Ti", 0.7575, 0.9518, 0.2711], ["O", 0.0271, 0.5267, 0.2125], ["O", 0.2417, 0.9956, 0.2604], ["O", 0.6455, 0.4178, 0.4226], ["N", 0.1578, 0.5941, 0.0108], ["Ti", 0.7022, 0.2728, 0.3276], ["O", 0.6217, 0.852, 0.3293], ["Ti", 0.5487, 0.0849, 0.6575], ["La", 0.9303, 0.3749, 0.065], ["Ti", 0.8445, 0.1382, 0.592], ["La", 0.383, 0.4673, 0.7229], ["N", 0.7911, 0.7763, 0.2197], ["O", 0.8016, 0.347, 0.2452], ["O", 0.9921, 0.1992, 0.1993], ["O", 0.5817, 0.7997, 0.7206], ["La", 0.2969, 0.9587, 0.0655], ["O", 0.463, 0.2279, 0.6677], ["O", 0.4355, 0.7833, 0.5243], ["Ti", 0.004, 0.8838, 0.7368], ["Ti", 0.8046, 0.8205, 0.054], ["O", 0.8106, 0.3965, 0.8674]]}, "run_times": ["r²SCAN and HSE06 on the channel's crystal in our DFT code (8 atoms): 26 s on 16 vCPUs (Intel Xeon).", "melt and quench of the insulator on the channel with PET-MAD, 10 runs (214 atoms): 973 to 1,450 s each on 16 vCPUs (AMD EPYC, Intel Xeon).", "r²SCAN relaxation of the stack in our DFT code, 10 runs (214 atoms): 121 to 235 s each on 16 vCPUs (AMD EPYC, Intel Xeon).", "melt, quench and vibrations of the glass with PET-MAD, on its energy's gradient, 6 runs (102 atoms): 3,514 to 3,897 s each on 4 vCPUs (AMD EPYC).", "r²SCAN relaxation of the glass in our DFT code, 6 runs (102 atoms): 158 to 529 s each on 16 vCPUs (AMD EPYC).", "levels of the glass in our DFT code, once with HSE06 and twice with dielectric-dependent PBE0, 6 runs (102 atoms): 298 to 907 s each on 16 vCPUs (AMD EPYC, Intel Xeon)."]}